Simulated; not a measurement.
{"formula": "NbRuB3", "space_group": "Cmcm", "property": "plasma frequency and Fermi velocity", "method": {"name": "r²SCAN", "program": "The DFT code and BoltzTraP2 26.3.1", "known_error": "In our tests on 28 metals, its plasma frequencies missed the measured ones by 13% in the median and were mostly too high, most of all in the magnets Fe and FeSn, at 1.7 and 2.6 times the measured."}, "notes": ["BoltzTraP2 interpolated the bands from 1302 irreducible k-points. The sums over the Fermi surface are at 300 K, without spin–orbit coupling. The plasma frequency is Drude's, unscreened. All electrons are taken to have one mean free path λ, which isn't calculated. Correlations that make electrons heavier are left out.", "These are the figures of the magnetic order that is given, and can change much with that order."], "caution": "The crystal's structure or ground state is in some doubt; see the notes after the results.", "values": {"plasma_frequency_eV": 3.84, "rms_fermi_velocity_1e5_m_per_s": 3.91, "resistivity_times_mean_free_path_1e-16_ohm_m2": 14.6, "lowest_plasma_frequency_eV": 2.69, "highest_plasma_frequency_eV": 5.07, "resistivity_times_mean_free_path_along_best_axis_1e-16_ohm_m2": 8.66, "resistivity_times_mean_free_path_along_worst_axis_1e-16_ohm_m2": 28.8}, "structure": {"cell": {"a": 3.343, "b": 18.376, "c": 3.068}, "sites": [["Nb", "4c", 0, 0.0736, 0.25], ["Ru", "4c", 0, 0.7993, 0.25], ["B", "4c", 0, 0.375, 0.25], ["B", "4c", 0, 0.4752, 0.25], ["B", "4c", 0, 0.6786, 0.25]], "relaxed_in": "r²SCAN", "starting_structure": "a calculated one from the Alexandria database"}, "ground_state": {"method": "r²SCAN", "program": "dft", "energy_above_hull_meV_per_atom": 0, "magnetic_order": "antiferromagnetic", "kind_of_order_is_decided_in_this_method": false}, "notes_on_the_results": {"notes": ["The plasma frequency is 5.07 eV along c, 3.36 along a and 2.69 along b, with a root mean square of 3.84. On their own k-mesh, these sums have 0.35 states per eV and atom at the Fermi level.", "The resistivity times λ is 8.66 × 10⁻¹⁶ Ω m² along c, 18.2 along a and 28.8 along b, with a harmonic mean of 14.6.", "The remaining notes are on the crystal's structure and ground state.", "The magnetic order is undecided, since the lowest states are too close to rank with confidence. Only some starts reach its moments, and DFT often gives such a metal moments that the real one lacks, so this one's may not be real."]}, "run_times": {"this_property": ["r²SCAN single point with band energies, 9 runs (20 atoms, 480 k-points, spin-polarised): from 24 s (bands at 90 k-points) to 72 s (bands at 522 k-points) on 16 vCPUs (AMD EPYC), summing to 6.7 min.", "BoltzTraP2, band interpolation and Boltzmann transport, 4 runs (20 atoms): from 5 s (16 bands, 90 irreducible k-points) to 14 s (18 bands, 1,302 irreducible k-points) on 4 vCPUs (Intel Xeon), summing to 33 s.", "Together these used 1.8 vCPU-hours."]}}